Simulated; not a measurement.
{"formula": "Rh2Cu", "space_group": "P-3m1", "property": "relaxed structure and formation energy", "method": {"name": "r²SCAN", "program": "dft", "known_error": "On alloys and other crystals with few anions or none in our tests, it missed measured formation enthalpies by 0.05 eV per atom and volumes by 1.5% on average. Its competing phases and elements may have used any of our builds. Put on one zero, their energies agreed within 0.13 meV per atom in nine of ten, but about one magnetic run in fifty ended in another state."}, "notes": ["A learned potential took the relaxation's first steps, and DFT finished it. No distortion of lower symmetry was looked for, except any that an order of spins or orbitals brings, so the crystal may be unstable against one.", "The hull is built from a list of measured and predicted phases of these elements, in the same method. Most of those were relaxed by a learned potential and then loosely by DFT, which in a few left the potential's cell as it was.", "In our tests the cohesive energies of 22 transition metals missed by 0.4 eV per atom on average, and a compound carries its elements' errors in proportion.", "The states at the Fermi level are averaged over about 0.1 eV.", "The formation energy is relative to fcc Rh and fcc Cu.", "Our list of phases has no other structure of this formula, so none was compared."], "values": {"formation_energy_eV_per_atom": 0.048, "energy_above_hull_meV_per_atom": 48, "cohesive_energy_eV_per_atom": 4.88, "band_gap_eV": 0.0, "states_at_fermi_level_per_eV_per_atom": 1.0, "unenhanced_sommerfeld_coefficient_mJ_per_K2_per_mol_of_atoms": 2.35, "density_g_per_cm3": 11.35, "volume_Å3_per_atom": 13.14, "magnetic_order": "none", "dimensions_of_bonding": 3, "is_polar": false, "nearest_neighbours_Å": {"Rh–Cu": 2.62}, "neighbours": {"Rh": "3 Cu at 2.62 Å and 9 Rh at 2.66 Å [cuboctahedron]", "Cu": "6 Rh at 2.62 Å and 6 Cu at 2.66 Å [cuboctahedron]"}, "lowest_mixture_of_other_formulas": [{"formula": "Rh", "share_of_atoms": 0.667}, {"formula": "Cu", "share_of_atoms": 0.333}], "energy_above_that_mixture_meV_per_atom": 48}, "structure": {"cell": {"a": 2.664, "c": 6.412}, "sites": [["Rh", "2d", "1/3", "2/3", 0.3306], ["Cu", "1a", 0, 0, 0]], "relaxed_in": "r²SCAN", "before_relaxation": {"source": "a calculated one from the Alexandria database", "space_group": "P-3m1", "cell": {"a": 2.699, "c": 6.489}, "sites": [["Rh", "2d", "1/3", "2/3", 0.3306], ["Cu", "1a", 0, 0, 0]]}}, "notes_on_the_results": {"notes": ["No lower state came from starting with parallel or opposed spins."]}, "run_times": {"relaxation_and_ground_state": ["The learned potential PET-MAD, first guess at the structure, which DFT may not use (3 atoms): 20 s on 4 vCPUs (AMD EPYC).", "r²SCAN single point, 12 runs: from 5 s (3 atoms, 243 k-points, spin-polarised) to 26 s (6 atoms, 576 k-points, spin-polarised, light settings) on 4 vCPUs, summing to 1.9 min.", "r²SCAN relaxation, 2 runs (3 atoms, 6 steps): 10 s (1,125 k-points) and 29 s (6,084 k-points) on 4 vCPUs (Intel Xeon).", "r²SCAN single point with band energies (3 atoms, 1,125 k-points, bands at 552 k-points): 6 s on 4 vCPUs (AMD EPYC 9R45).", "Together these used 12 vCPU-minutes."]}}